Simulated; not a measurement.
{"property": "capture of carriers at a defect's level", "host": "bixbyite In₂O₃", "formula": "In2O3", "space_group": "Ia-3", "defect": "an interstitial O next to an interstitial O", "symbol": "O_i–O_i", "level": "(+1/0)", "series": ["Capture at the levels of O_i–O_i in bixbyite In₂O₃", "Capture at the (+1/0) level of O_i in bixbyite In₂O₃, alone and with a neighbouring defect"], "method": "Every value is calculated by DFT, and not measured, in our plane-wave PAW DFT code. Each is under its method's name: the screened hybrid HSE06; DD-r²SCAN, which is r²SCAN with a share of 1/ε∞ = 0.232 of unscreened exact exchange; the middle-range hybrid HISS; or plain r²SCAN, whose gap is too narrow. The cell has 160 sites, on r²SCAN's lattice, with one mean-value k-point and smooth cutoffs centred on 510 eV (HSE06 and HISS) and 540 eV (DD-r²SCAN and r²SCAN). Each charge's start came from a search of many sites, shapes and spins in r²SCAN and HSE06, on an earlier build. HSE06 relaxed those starts. To find two states that a downhill path joins, one charge's structure is then given the other charge and relaxed. Each method relaxed both states at those spins, and followed each along the line through the minima, with closed shells kept unpolarised. Lower electronic states were searched for at both minima's structures, and not at the other points. The points take a looser SCF tolerance than the default, which moved a test's energy by under 0.2 meV. Where the carrier leaves its orbital on the defect, the difference of the two curves is extended as a straight line. Levels have Kumagai and Oba's correction (Phys. Rev. B 89, 195205), and count from that method's own band edges. The ions beyond the cell are added, as a second vibration that a point charge displaces, to the relaxation energies, Huang–Rhys factors, light, barriers and cross-sections. Cross-sections follow Alkauskas, Yan and Van de Walle (Phys. Rev. B 90, 075202), on each method's anharmonic curves. All take HSE06's electron–phonon coupling with the bands within 26 meV of the edge, uncorrected for the cell's charge, and a point charge's Sommerfeld factor at HSE06's harmonic mean mass. That analysis is by our own code. There is no spin–orbit coupling, dispersion term, vibrational entropy or narrowing of the gap by vibrations.", "lab_check": {"result": "This kind missed most of the marks that were set before it was compared with measurements. Only its levels passed. The figures are HSE06's, mostly for Si, Ge and GaN, and no gate oxide or silicon nitride was checked.", "levels": "Passed in HSE06 and DD-r²SCAN, and missed in the other two. 55 of 57 were found, and missed by 0.13 eV on average (10% of the gap), and by up to 0.67. DD-r²SCAN's missed by 0.13, HISS's by 0.18 and r²SCAN's by 0.28. Differences within a host missed by 0.14 eV, which is 90% of their mean size, though those over 0.2 eV had the right sign in 93% of pairs. The only three in oxides (Ga₂O₃ and ZnO) were all about 0.4 eV too shallow (34 to 71% of their depth). HSE06's gaps of GaN and AlN are 8% too narrow, and the other hybrids' 5 to 16% too wide. Oxides' gaps may be further off.", "relaxation_energies": "Missed. 20 were too large by 0.17 eV on average (53% of the measured mean), as an offset and not a factor, and the other hybrids' were larger still. In GaN about 0.07 eV of that comes from how the measured ones are defined. Changes within a host were good to 28%, and those over 0.1 eV had the right sign in 96% of pairs. Ten phonon energies were 37% too low, largely as they leave out the ions beyond the cell.", "light": "Missed. All 16 energies were too low, by 0.45 eV on average (17%; DD-r²SCAN's missed by 12% and HISS's by 11%) and by up to 1.3 in ZnO, though changes over 0.2 eV within a host all had the right sign. Ten widths in GaN were within 11% on average, but their order was unreliable.", "cross_sections": "Missed badly. 30 of 44 got a value. The 16 that release under three times their relaxation energy were off by a median factor of 10, and by up to 10⁵. The other 14 were off by a median factor of about 6,000, and by up to 10¹⁰ or more, nearly all too low, as were all 7 at attractive centres.", "barriers": "Missed. The cross-sections' own had a value for only 11, which missed by 0.02 eV on average, or as much as their size. Of the 16 classical barriers on the curves, 8 were under 0.1 eV, and the rest were 0.12 to 2.3 eV. So a high barrier or a small cross-section here doesn't show that the real capture is slow."}, "known_error": "A random sample, of 69 levels of 25 defects, was repeated in HSE06 in a cell about twice as large, at one k-point. In gaps over 2 eV the levels moved by 0.3% of the gap on average, the relaxation energies by 1.5% of their mean and the barriers by 5% of theirs. In narrower gaps those were 1.3%, 7% and 27%, the last mostly in a few cases. Cross-sections typically moved under twofold, but at worst by over 10⁵ (in Ge). By the later, fuller set of those repeats, about one in nine distances between the minima, and one in seven Huang–Rhys factors, moved by 10% or more. Searching 26 crossings in all coordinates changed their barriers by about 20% of their mean, and lowered 5 by over 0.1 eV. In a small cell, VASP's HSE06 repeated 172 sums of the two relaxation energies to 0.3% of their mean in the wider gaps, and to 0.5% in the narrower. In one more it ended in another electronic state, and was 55% higher. A barrier that rests on an extended curve is rough. Searching 61 defects again, with three times the random moves, found a lower state at 7 of their 183 stable charges (4%).", "definitions": "Q is the mass-weighted distance along the straight line from the higher charge's minimum (x = 0) to the lower's (x = 1). A charge's relaxation energy is its energy at the other's structure above its own minimum. Its phonon energy is from the cell's curvature along Q about that minimum, and its Huang–Rhys factor counts the phonons in its relaxation. A barrier on the curves is the least classical energy at which the two states meet, with the carrier at its band's edge. Tunnelling or a crossing off the line can make a real activation energy far lower, and a repulsive centre's field adds to it. Marcus's is (released − λ)²/4λ, for the mean relaxation energy λ, where the two are within twofold. A capture is inverted if it releases more than the final charge's relaxation energy. Light's energies are vertical ones, between the level and that band's edge. They're given where they lie in the gap and both charges keep the carrier on the defect, and don't show that it glows. A width is at half height, for a Gaussian. It takes one vibration along the line for all those in the cell, and so is narrower than they would give wherever soft and stiff ones both take part. A cross-section is for direct capture by many phonons alone, into one final structure, and is the coefficient over √(3kT/m), with the density-of-states mass. It leaves out capture through excited or hydrogen-like states, other vibrations, Auger capture and light, so a real one can be far larger. The carrier is taken to be in its band, though many oxides trap holes by themselves. A host's atom between the sites, with an empty site beside it, has sometimes just swung aside by about 1 Å, with its bonds whole. A small v is a vacancy.", "notes_with_values_in_HSE06_unless_they_name_another_method": ["In this host HSE06 traps a hole with no defect, about 0.12 eV from its band's edge. So a defect binds one only by as much as its level is deeper than that.", "Some of these results are doubtful; see the notes after them."], "band_gap_eV": {"HSE06": 2.6, "DD-r²SCAN": 3.52, "HISS": 3.55, "r²SCAN": 1.67}, "level_above_valence_band_eV": {"HSE06": 1.11, "DD-r²SCAN": 1.54, "HISS": 1.52, "r²SCAN": 0.48}, "distance_between_the_minima_u½Å": {"HSE06": 3.18, "DD-r²SCAN": 3.15, "HISS": 3.28, "r²SCAN": 2.33}, "longest_move_of_an_atom_Å": {"HSE06": 0.25, "DD-r²SCAN": 0.25, "HISS": 0.28, "r²SCAN": 0.23}, "part_of_each_relaxation_energy_from_ions_beyond_the_cell_eV": 0.22, "states": [{"charge": 1, "net_spin_μB": 1, "structure_in_HSE06": "One O lies between the sites, with 1 O at 1.45 Å and 2 In at 2.08 to 2.24 Å. One O lies 0.92 Å from a 4-fold site of O, with 1 O at 1.31 Å and 2 In at 2.20 to 2.31 Å. Those two atoms are 2.64 Å apart. Of the host's other atoms, these have drawn apart: In–O from 2.21 to 3.01 Å and In–O from 2.21 to 3.07 Å.", "relaxation_is_a_rough_one_from_an_extended_curve_in": "r²SCAN", "relaxation_energy_eV": {"HSE06": 1.04, "DD-r²SCAN": 1.18, "HISS": 1.41, "r²SCAN": 0.64}, "phonon_energy_meV": {"HSE06": 29, "DD-r²SCAN": 31, "HISS": 31, "r²SCAN": 28}, "Huang_Rhys_factor": {"HSE06": 31.0, "DD-r²SCAN": 34.0, "HISS": 42.0, "r²SCAN": 18.0}}, {"charge": 0, "net_spin_μB": 0, "structure_in_HSE06": "One O lies between the sites, with 1 O at 1.45 Å and 2 In at 2.09 to 2.17 Å. One O lies 0.95 Å from a 4-fold site of O, with 1 O at 1.45 Å and 2 In at 2.10 to 2.15 Å. Those two atoms are 2.83 Å apart. Of the host's other atoms, these have drawn apart: In–O from 2.21 to 2.98 Å and In–O from 2.21 to 2.99 Å.", "relaxation_energy_eV": {"HSE06": 1.52, "DD-r²SCAN": 1.57, "HISS": 1.68, "r²SCAN": 0.97}, "phonon_energy_meV": {"HSE06": 35, "DD-r²SCAN": 36, "HISS": 36, "r²SCAN": 33}, "Huang_Rhys_factor": {"HSE06": 40.0, "DD-r²SCAN": 41.0, "HISS": 43.0, "r²SCAN": 26.0}}], "electron_capture": {"reaction": "O_i–O_i(+1) + e⁻ → O_i–O_i(0)", "centre": "attractive", "energy_released_eV": {"HSE06": 1.5, "DD-r²SCAN": 1.98, "HISS": 2.03, "r²SCAN": 1.19}, "barrier_on_the_curves_eV": {"HSE06": 0.0, "DD-r²SCAN": 0.02, "HISS": 0.02, "r²SCAN": 0.01}, "Marcus's_barrier_eV": {"HSE06": 0.01, "DD-r²SCAN": 0.07, "HISS": 0.04, "r²SCAN": 0.04}, "emitted_light_eV": {"DD-r²SCAN": 0.41, "HISS": 0.35, "r²SCAN": 0.22}, "absorbed_light_that_frees_the_carrier_eV": {"HSE06": 2.54, "DD-r²SCAN": 3.15, "HISS": 3.43}, "doubts_on_the_cross_section": "An attractive centre often captures much faster through its hydrogen-like states.", "direct_multiphonon_cross_section_at_300_K_cm²": {"HSE06": 3e-15, "DD-r²SCAN": 1.6e-15, "HISS": 2.1e-15}, "its_range_among_the_hybrids_in_decades": 0.3, "in_HSE06": {"coupling_eV_per_u½Å": 0.0064, "coupling_taken_at": "O_i–O_i(0)", "Sommerfeld_factor_at_300_K": 7.3, "coefficient_at_300_K_cm³_per_s": 7.5e-08, "cross_section_cm²": {"150 K": 7.2e-15, "450 K": 1.7e-15}, "its_activation_energy_near_300_K_eV": -0.04}}, "hole_capture": {"reaction": "O_i–O_i(0) + h⁺ → O_i–O_i(+1)", "centre": "neutral", "energy_released_eV": {"HSE06": 1.11, "DD-r²SCAN": 1.54, "HISS": 1.52, "r²SCAN": 0.48}, "barrier_rests_on_an_extended_curve_in": "HSE06, DD-r²SCAN, HISS and r²SCAN", "barrier_on_the_curves_eV": {"HSE06": 0.0, "DD-r²SCAN": 0.02, "HISS": 0.0, "r²SCAN": 0.01}, "Marcus's_barrier_eV": {"HSE06": 0.01, "DD-r²SCAN": 0.01, "HISS": 0.0, "r²SCAN": 0.03}, "emitted_light_eV": {"HSE06": 0.06, "DD-r²SCAN": 0.36, "HISS": 0.11}, "absorbed_light_that_frees_the_carrier_eV": {"DD-r²SCAN": 3.11, "HISS": 3.2, "r²SCAN": 1.45}, "doubts_on_the_cross_section": "A value over 8.5e-15 cm² passes what s-wave scattering allows at 300 K, so it only shows that the capture is very fast.", "direct_multiphonon_cross_section_at_300_K_cm²": {"HSE06": 1.3e-14, "DD-r²SCAN": 5.8e-15, "HISS": 1e-14}, "its_range_among_the_hybrids_in_decades": 0.4, "in_HSE06": {"coupling_eV_per_u½Å": 0.012, "coupling_taken_at": "O_i–O_i(+1)", "Sommerfeld_factor_at_300_K": 1.0, "coefficient_at_300_K_cm³_per_s": 6.6e-08, "cross_section_cm²": {"150 K": 1.9e-14, "450 K": 9.4e-15}, "its_activation_energy_near_300_K_eV": -0.02}}, "agreement_between_methods": {"the_level_lies": {"in the gap's lower half": "HSE06, DD-r²SCAN, HISS and r²SCAN"}, "the_lower_barrier_on_the_curves_is": {"neither, within 0.05 eV or both too high": "HSE06, DD-r²SCAN, HISS and r²SCAN"}, "the_electron's_capture_is": {"not inverted": "HSE06", "inverted": "DD-r²SCAN, HISS and r²SCAN"}, "the_hole's_capture_is": {"inverted": "HSE06, DD-r²SCAN and HISS", "not inverted": "r²SCAN"}, "range_of_λ_among_the_hybrids_as_percent_of_its_mean": 19}, "atoms_in_HSE06": {"orbital_that_takes_the_carrier": "By Löwdin's projections at x = 0.5 and one k-point, which can make like atoms differ, it has 51% on O2 (mostly p) and 27% on O3 (mostly p), and 1% on the half of the atoms that is furthest from the defect.", "bonds_and_near_distances_that_change_most_Å_from_+1_to_0": ["In1–O3 2.584 → 2.233", "In4–O2 2.309 → 2.145", "O3–O2 1.313 → 1.454", "In2–O2 2.199 → 2.096", "In5–O3 2.235 → 2.143", "In3–O1 2.245 → 2.175"], "columns": "atom | place at x = 0, in Å from the defect's middle | move to x = 1, in Å | moments at x = 0 and 1, in μB | Bader charges likewise", "nearest_atoms": ["O1 | -1.12 0.54 0.44 | -0.19 0.07 0.07 | 0.02 0.00 | -0.68 -0.69", "O2 | 1.12 -0.54 -0.44 | -0.03 0.01 -0.03 | 0.54 0.00 | -0.34 -0.70", "O3 | 0.93 -1.27 0.63 | -0.09 0.14 0.19 | 0.35 0.00 | -0.48 -0.75", "O4 | -1.96 -0.64 0.33 | -0.03 -0.02 -0.01 | 0.00 0.00 | -0.75 -0.75", "In1 | 0.07 0.63 2.14 | 0.02 -0.08 -0.07 | 0.01 0.00 | 1.96 1.99", "In2 | 2.69 1.01 -0.42 | -0.09 -0.07 0.01 | 0.01 0.00 | 1.97 1.99", "In3 | -2.68 0.85 -1.15 | 0.00 0.01 -0.01 | 0.00 0.00 | 2.02 2.02", "In4 | -0.66 -1.94 -0.85 | 0.12 0.08 0.04 | 0.01 0.00 | 2.01 2.03", "O5 | 1.04 -2.77 -1.81 | 0.03 -0.05 -0.02 | 0.01 0.00 | -1.30 -1.30", "O6 | 1.19 1.94 0.93 | -0.03 0.04 0.01 | 0.01 0.00 | -1.30 -1.31", "O7 | 3.48 -0.31 -1.88 | 0.03 0.01 -0.02 | 0.01 0.00 | -1.30 -1.31", "O8 | -3.62 1.88 0.48 | -0.05 0.02 -0.01 | 0.00 0.00 | -1.31 -1.30", "In5 | 2.62 -1.79 2.00 | -0.07 -0.01 -0.06 | 0.01 0.00 | 1.98 1.98"]}, "curves_in_HSE06": {"columns": "x | Q in u½Å | the cell's energy in eV above its own minimum, of O_i–O_i(+1) | of O_i–O_i(0). Brackets mark a point that the curve leaves out, as one charge's electrons are changing their state there or before it, and a dash one that wasn't obtained.", "points": ["-1.63 | -5.19 | 2.577 | –", "-1.18 | -3.74 | 1.386 | (4.332)", "-0.76 | -2.42 | 0.594 | (3.296)", "-0.37 | -1.19 | 0.144 | (2.280)", "0.00 | 0.00 | 0.000 | 1.293", "0.25 | 0.79 | 0.064 | 0.751", "0.50 | 1.59 | 0.247 | 0.345", "0.75 | 2.38 | 0.521 | 0.089", "1.00 | 3.18 | 0.822 | 0.000", "1.32 | 4.18 | (1.160) | 0.156", "1.61 | 5.13 | – | 0.623", "1.90 | 6.04 | – | 1.429", "2.18 | 6.93 | – | 2.638"]}, "host_crystal": {"primitive_cell_Å": ["5.0785 5.0785 5.0785", "5.0785 -5.0785 -5.0785", "-5.0785 5.0785 -5.0785"], "supercell_matrix": [[-1, 1, 0], [-1, -1, -2], [-1, -2, -1]], "nearest_image_Å": 14.4, "means_over_directions_in_r²SCAN": {"optical_permittivity": 4.31, "static_permittivity": 10.5, "mean_longitudinal_optical_phonon_meV": 70}, "masses_of_one_band_and_valley_in_HSE06": {"electron": {"density_of_states": 0.22, "harmonic_mean": 0.22}, "hole": {"density_of_states": 5.0, "harmonic_mean": 4.4}}}, "notes_on_the_results": {"notes_with_values_in_HSE06_unless_they_name_another_method": ["In DD-r²SCAN the carrier changes its orbital on the defect between the minima. The curves keep to one orbital, so barriers beyond that change are less sure.", "In r²SCAN an atom ended over 0.25 Å from its start, so the values are for another structure than HSE06's."]}, "run_times": ["HSE06 relaxation and search for lower electronic states in our DFT code, 3 runs (162 atoms): 23 to 30 s each on one H100.", "HSE06 in our DFT code: both charges' relaxations, the points of both curves, and the searches for lower electronic states (162 atoms): 237 s on one H100.", "HSE06 relaxation of the perfect supercell, and band edges in the primitive cell, in our DFT code (160 atoms): 18 s on one H200.", "HSE06 electron–phonon couplings with the band edges in our DFT code (162 atoms): 237 s on one H100.", "DD-r²SCAN in our DFT code: both charges' relaxations, the points of both curves, and the searches for lower electronic states (162 atoms): 262 s on one H100.", "DD-r²SCAN relaxation of the perfect supercell, and band edges in the primitive cell, in our DFT code (160 atoms): 17 s on one H100.", "HISS in our DFT code: both charges' relaxations, the points of both curves, and the searches for lower electronic states (162 atoms): 276 s on one H100.", "HISS relaxation of the perfect supercell, and band edges in the primitive cell, in our DFT code (160 atoms): 38 s on one H200.", "r²SCAN in our DFT code: both charges' relaxations, the points of both curves, and the searches for lower electronic states (162 atoms): 1,112 s on 32 vCPUs (AMD EPYC 9755).", "r²SCAN relaxation of the perfect supercell, and band edges in the primitive cell, in our DFT code (160 atoms): 28 s on 32 vCPUs (AMD EPYC)."]}